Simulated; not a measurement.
{"formula": "Li6O(AsO4)Br", "space_group": "F-43m", "property": "spin–orbit splittings at the band edges", "method": {"name": "r²SCAN with spin–orbit coupling", "program": "dft", "known_error": "In our tests on 11 semiconductors with no atom heavier than tellurium, r²SCAN's split-off energies were typically 5% under the measured ones (in Carrier and Wei, arXiv:cond-mat/0403409), while its gaps are usually too narrow, and its spin splittings have had only one test against measurement (Sakano et al., arXiv:1205.3005)."}, "notes": ["The bands, and so the gap, were made self-consistent with spin–orbit coupling, with no atom moved.", "The remaining notes are on the crystal's structure and ground state.", "The gap in r²SCAN is typically 20 to 30% too narrow, by our tests."], "values": {"r²SCAN_gap_without_the_coupling_eV": 4.6, "r²SCAN_gap_with_the_coupling_eV": 4.55, "valence_top_at": "Γ", "conduction_bottom_at": "Γ", "valence_split_off_energy_eV": 0.13, "valence_spin_splitting_meV": 0, "conduction_spin_splitting_meV": 0, "conduction_spin_splitting_coefficient_α_eV_Å": "under 0.05"}, "structure": {"cell": {"a": 8.43}, "sites": [["Li", "24f", 0.2334, 0, 0], ["As", "4c", 0.25, 0.25, 0.25], ["O", "4a", 0, 0, 0], ["O", "16e", 0.3657, 0.3657, 0.3657], ["Br", "4d", 0.75, 0.75, 0.75]], "relaxed_in": "r²SCAN", "starting_structure": "a calculated one, made by putting other elements into a structure from the Materials Project or the Crystallography Open Database and relaxing it with the learned potential PET-OMat"}, "ground_state": {"method": "r²SCAN", "program": "dft", "energy_above_hull_meV_per_atom": 10, "magnetic_order": "none"}, "notes_on_the_results": {"notes": ["Without the coupling, the valence edge at Γ is a threefold level. With it, the edge there is fourfold, counting spins, and a twofold level lies 130 meV lower, which is the split-off energy.", "Without the coupling, the conduction edge isn't a threefold level that lies clear of the other bands, so it gets no split-off energy.", "Spins at the valence edge: the band's two branches lie within 1 meV of each other. At Γ the level is fourfold, or nearly, so no one linear coefficient describes it.", "Spins at the conduction edge: the band's two branches lie within 1 meV of each other. Near Γ they have no splitting that is linear in k, or one with a coefficient under 0.05 eV Å."]}, "run_times": {"this_property": ["r²SCAN+SOC single point with band energies (13 atoms, 4×4×4 k-mesh, with a search for the band edges over many further k-points): 13 s on 16 vCPUs (Intel Xeon)."]}}